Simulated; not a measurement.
{"formula": "CrBr3", "space_group": "R-3", "property": "magnetocrystalline anisotropy and orbital moments", "method": {"name": "r²SCAN with spin–orbit coupling, in the projected form, by second variation", "program": "dft", "known_error": "On insulators with first-row d³ or high-spin d⁵ ions in our tests, it missed the measured anisotropy by up to 0.35 meV per magnetic atom. On eight of those in the DFT code, second variation missed by up to 0.13 meV, which was half of that crystal's measured value, and gave the wrong sign for one with a tiny anisotropy. r²SCAN has no unique form for spins that can tilt. On 60 random magnets with small cells, in the DFT code but with older PAW data and coarser k-meshes, the spin–orbit part in its multicollinear form, which we trust less, differed from the projected form's by a median of 21%, and had the other sign for 6. In the projected form, second variation came within 10% of self-consistent runs for 56 of the 58 of those that had both."}, "notes": ["The anisotropy field is 2K/M, the magnetic hardness is √(K/μ₀M²), and the bound on the energy product is for a coercivity as large as that field.", "The anisotropy is for 0 K, and includes the dipolar energy. We haven't tested the orbital moments against measurements.", "The remaining notes are on the crystal's structure and ground state.", "In our tests on five chlorides and bromides, the gap in r²SCAN with a U was up to 1.5 eV too narrow.", "r²SCAN+U+rVV10 can choose the wrong magnetic order, or give one to a crystal that really has none."], "caution": "Some of these results are doubtful; see the notes after them.", "values": {"anisotropy_constant_MJ_per_m3": 0.11, "anisotropy_energy_meV_per_magnetic_atom": 0.073, "easy_axis": "c", "direction_is_clear_of_the_known_error": false, "anisotropy_field_T": 0.84, "magnetic_hardness_parameter": 1.13, "bound_on_the_energy_product_kJ_per_m3": 21, "spin_magnetisation_T": 0.33, "orbital_moments_μB": {"spins along c": {"Cr": 0.016, "Br": 0.005}, "spins along a": {"Cr": 0.013, "Br": 0.004}}}, "measured": ["The measured direction of the moments is along c, at 6 K, by neutron diffraction, on a powder (Lis et al., Materials, 2023).", "The measured magnetocrystalline anisotropy constant is 0.086 MJ/m³, at 5 K, by SQUID magnetometry, on a single crystal (Richter et al., Physical Review Materials, 2018).", "A measured direction is that of the real order, which may not be the calculated one, and can change with temperature.", "Measured: magnetic anisotropy constant 0.094 MJ/m³ (hexagonal, 1.5 K, K1, microwave measurement).", "Measured: saturation magnetisation 0.339 T (BiI3 type).", "Measured: saturation magnetisation 0.34 T (extrapolated to 0 K)."], "structure": {"cell": {"a": 6.34, "c": 18.343}, "sites": [["Cr", "6c", 0, 0, 0.1664], ["Br", "18f", -0.0184, 0.3159, 0.0883]], "relaxed_in": "r²SCAN+U+rVV10 (U = 1 eV on Cr)", "starting_structure": "a measured one from the Crystallography Open Database"}, "ground_state": {"method": "r²SCAN+U+rVV10", "program": "dft", "energy_above_hull_meV_per_atom": 0, "magnetic_order": "ferromagnetic"}, "notes_on_the_results": {"notes": ["Spin–orbit coupling is added to the collinear state by second variation. In r²SCAN the spin moments within atomic spheres are Cr 2.84, Br −0.03 μB. This calculation leaves out the U, so its moments and gap differ from the ground state's. Without spin–orbit coupling, and on a rough k-mesh, the gap is about 2.1 eV.", "The easy axis comes out as c. Spins at right angles to it, along a, cost 0.073 meV per magnetic atom more, so K = 0.109 MJ/m³. In our tests on insulators semilocal functionals have missed by as much as this K, so which direction is easiest is in some doubt.", "In meV per magnetic atom, the energy along a less that along c is made of +0.094 from spin–orbit coupling in second variation and −0.021 from the dipolar fields between the atoms (without a sample's shape). Half the change in each element's spin–orbit energy is Cr +0.018, Br +0.074. That splits what two elements cause together equally between them, and would add up to the first part if second order were exact.", "Orbital moments are means over a site's atoms, projected on orthogonalised (Löwdin) atomic orbitals, in second variation, and positive where parallel to the atom's spin.", "The dipolar part is summed over the spin density of the run without spin–orbit coupling. It leaves out each atom's field on itself, taking an atom to be all the points that lie nearest to it.", "In its projected form, r²SCAN sees the spin density only along the direction that is being tested, so a tilt of the spins away from that direction has no exchange field.", "The finest k-mesh has 400 points, with a smearing of 0.05 eV. The directions are compared by their free energies at that smearing. The PAW data and the cutoff, of 528 eV, are the defaults of the DFT code."]}, "run_times": {"this_property": ["r²SCAN single point (8 atoms, 50 k-points, spin-polarised): 7 s on 4 vCPUs (Intel Xeon).", "NumPy and SciPy, dipolar sum over the spin density: 5 s on 4 vCPUs (Intel Xeon).", "r²SCAN single point with force-theorem magnetic anisotropy, continued from the converged state, 2 runs (8 atoms, 50 k-points, spin-polarised): 17 s and 46 s (400-point k-mesh for the non-self-consistent bands) on 4 vCPUs (Intel Xeon).", "Together these used 5.0 vCPU-minutes."]}}